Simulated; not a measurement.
{"material": "amorphous P₀.₈La₀.₂O₂.₃ on GaN", "family": "amorphous insulators on GaN and silicon carbide", "design": {"channel": "GaN", "host": "P", "guest": "La", "share": 0.2, "nitrogen": 0}, "what": "one periodic stack of amorphous P₀.₈La₀.₂O₂.₃ and GaN(0001), with two interfaces", "formula": "Ga120La7H18N120O87P27", "method": "Quenched from the melt with the learned potential PET-MAD, and partly relaxed in r²SCAN with the channel's inner planes held. The barriers use this stack's line-up, HSE06 edges for the channel, and dielectric-dependent PBE0 edges for the vibrating glass. The channel is two mirrored halves, whose backs are capped with hydrogen and face each other across a gap.", "check_against_measurements": {"summary": "Barriers for holes were compared with 18 photoemission values from three groups, mostly of simple oxides on GaN. A change of insulator within one group's values was 0.63 eV off, against 1.03 eV for predicting no change, but among the metal oxides alone it was hardly better than predicting no change. Barriers for electrons failed the same check (1.6 eV off, no better than no change), and oxynitrides, the interface's own dipole and the other properties are unchecked.", "properties": {"barrier for holes": {"bar": "missed, with an error in a change of 0.63 eV, where 0.5 was allowed and predicting no change gives 1.03", "least_change_taken_as_resolved": "0.65 eV"}}, "failed": {"barrier for electrons": "an error in a change of 1.63 eV, against a bar of 0.50 and 1.60 for predicting no change"}}, "known_limit": "Against 12 measured cases on GaN and SiC, ten of this method's conduction edges were within about 0.8 eV, as often high as low. MgO's was about 3 eV too low, and that of an oxide of Al and Ti 1.5 eV too high. So a change in the barrier for electrons between insulators was no better than predicting none.", "caveats": ["By our own rule, a cell is partly crystallised if its cations' strongest Bragg peak is over half a perfect crystal's. Glassy ones have 0.15 to 0.4 of it, and some lie between.", "The hybrid's gaps of these glasses can miss those of real films by about 2 eV either way. Silica's is 9.9 eV against a measured 8.9 (Afanas'ev and Stesmans, 2000), and MgO's barriers on GaN are 2.3 eV for holes and 0.1 for electrons, against a measured 1.2 and 2.8 (Supardan and colleagues, 2019)."], "quench_ps": 13.8, "partly_crystallised": false, "strongest_bragg_peak_of_the_cations": 0.218, "barriers_ev": {"electrons": 4.076, "holes": 1.801}, "r2scan_gap_at_one_k_point_ev": 1.995, "largest_force_left_ev_angstrom": 0.139, "structure_from_learned_potential": {"lattice_angstrom": [[9.567, 5.524, 0.0], [-9.567, 5.524, 0.0], [0.0, 0.0, 49.742]], "sites_fractional": [["Ga", 0.0055, 0.5017, 0.5626], ["Ga", 0.1759, 0.8531, 0.5694], ["Ga", 0.0025, 0.9995, 0.5617], ["Ga", 0.1708, 0.3288, 0.5662], ["Ga", 0.3335, 0.6673, 0.5633], ["Ga", 0.3203, 0.15, 0.5626], ["Ga", 0.4999, 0.4968, 0.5643], ["Ga", 0.6736, 0.8379, 0.5652], ["Ga", 0.5063, 0.0068, 0.5632], ["Ga", 0.6656, 0.3306, 0.5612], ["Ga", 0.8332, 0.6631, 0.5637], ["Ga", 0.84, 0.1653, 0.5631], ["N", 0.1695, 0.6736, 0.5516], ["N", 0.3411, 0.9957, 0.5492], ["N", 0.1648, 0.1661, 0.549], ["N", 0.336, 0.5005, 0.5522], ["N", 0.5043, 0.8354, 0.5532], ["N", 0.4935, 0.3256, 0.5518], ["N", 0.6668, 0.6667, 0.5521], ["N", 0.8337, 0.9982, 0.5493], ["N", 0.6747, 0.1692, 0.5507], ["N", 0.8347, 0.497, 0.551], ["N", 0.0008, 0.8283, 0.5525], ["N", 0.0061, 0.3344, 0.5519], ["Ga", 0.1675, 0.6693, 0.5126], ["Ga", 0.3332, 0.9981, 0.5113], ["Ga", 0.1663, 0.1671, 0.511], ["Ga", 0.333, 0.4993, 0.5124], ["Ga", 0.5008, 0.8338, 0.5126], ["Ga", 0.4979, 0.3318, 0.5119], ["Ga", 0.6668, 0.6674, 0.5123], ["Ga", 0.8332, 0.9995, 0.5112], ["Ga", 0.6678, 0.1664, 0.5114], ["Ga", 0.8343, 0.5001, 0.5115], ["Ga", 0.0015, 0.8325, 0.5126], ["Ga", 0.0015, 0.3332, 0.5123], ["N", 0.0, 0.5, 0.499], ["N", 0.1667, 0.8333, 0.499], ["N", 0.0, 0.0, 0.499], ["N", 0.1667, 0.3333, 0.499], ["N", 0.3333, 0.6667, 0.499], ["N", 0.3333, 0.1667, 0.499], ["N", 0.5, 0.5, 0.499], ["N", 0.6667, 0.8333, 0.499], ["N", 0.5, 0.0, 0.499], ["N", 0.6667, 0.3333, 0.499], ["N", 0.8333, 0.6667, 0.499], ["N", 0.8333, 0.1667, 0.499], ["Ga", 0.0, 0.5, 0.4596], ["Ga", 0.1667, 0.8333, 0.4596], ["Ga", 0.0, 0.0, 0.4596], ["Ga", 0.1667, 0.3333, 0.4596], ["Ga", 0.3333, 0.6667, 0.4596], ["Ga", 0.3333, 0.1667, 0.4596], ["Ga", 0.5, 0.5, 0.4596], ["Ga", 0.6667, 0.8333, 0.4596], ["Ga", 0.5, 0.0, 0.4596], ["Ga", 0.6667, 0.3333, 0.4596], ["Ga", 0.8333, 0.6667, 0.4596], ["Ga", 0.8333, 0.1667, 0.4596], ["N", 0.1667, 0.6667, 0.4468], ["N", 0.3333, 1.0, 0.4468], ["N", 0.1667, 0.1667, 0.4468], ["N", 0.3333, 0.5, 0.4468], ["N", 0.5, 0.8333, 0.4468], ["N", 0.5, 0.3333, 0.4468], ["N", 0.6667, 0.6667, 0.4468], ["N", 0.8333, 1.0, 0.4468], ["N", 0.6667, 0.1667, 0.4468], ["N", 0.8333, 0.5, 0.4468], ["N", 0.0, 0.8333, 0.4468], ["N", 1.0, 0.3333, 0.4468], ["Ga", 0.1667, 0.6667, 0.4074], ["Ga", 0.3333, 1.0, 0.4074], ["Ga", 0.1667, 0.1667, 0.4074], ["Ga", 0.3333, 0.5, 0.4074], ["Ga", 0.5, 0.8333, 0.4074], ["Ga", 0.5, 0.3333, 0.4074], ["Ga", 0.6667, 0.6667, 0.4074], ["Ga", 0.8333, 1.0, 0.4074], ["Ga", 0.6667, 0.1667, 0.4074], ["Ga", 0.8333, 0.5, 0.4074], ["Ga", 0.0, 0.8333, 0.4074], ["Ga", 1.0, 0.3333, 0.4074], ["N", 0.0, 0.5, 0.3946], ["N", 0.1667, 0.8333, 0.3946], ["N", 0.0, 0.0, 0.3946], ["N", 0.1667, 0.3333, 0.3946], ["N", 0.3333, 0.6667, 0.3946], ["N", 0.3333, 0.1667, 0.3946], ["N", 0.5, 0.5, 0.3946], ["N", 0.6667, 0.8333, 0.3946], ["N", 0.5, 0.0, 0.3946], ["N", 0.6667, 0.3333, 0.3946], ["N", 0.8333, 0.6667, 0.3946], ["N", 0.8333, 0.1667, 0.3946], ["Ga", 0.0, 0.5, 0.3552], ["Ga", 0.1667, 0.8333, 0.3552], ["Ga", 0.0, 0.0, 0.3552], ["Ga", 0.1667, 0.3333, 0.3552], ["Ga", 0.3333, 0.6667, 0.3552], ["Ga", 0.3333, 0.1667, 0.3552], ["Ga", 0.5, 0.5, 0.3552], ["Ga", 0.6667, 0.8333, 0.3552], ["Ga", 0.5, 0.0, 0.3552], ["Ga", 0.6667, 0.3333, 0.3552], ["Ga", 0.8333, 0.6667, 0.3552], ["Ga", 0.8333, 0.1667, 0.3552], ["N", 0.1667, 0.6667, 0.3423], ["N", 0.3333, 1.0, 0.3423], ["N", 0.1667, 0.1667, 0.3423], ["N", 0.3333, 0.5, 0.3423], ["N", 0.5, 0.8333, 0.3423], ["N", 0.5, 0.3333, 0.3423], ["N", 0.6667, 0.6667, 0.3423], ["N", 0.8333, 1.0, 0.3423], ["N", 0.6667, 0.1667, 0.3423], ["N", 0.8333, 0.5, 0.3423], ["N", 0.0, 0.8333, 0.3423], ["N", 1.0, 0.3333, 0.3423], ["H", 0.3333, 1.0, 0.3218], ["H", 0.1667, 0.1667, 0.3218], ["H", 0.3333, 0.5, 0.3218], ["H", 0.5, 0.8333, 0.3218], ["H", 0.6667, 0.6667, 0.3218], ["H", 0.6667, 0.1667, 0.3218], ["H", 0.8333, 0.5, 0.3218], ["H", 0.0, 0.8333, 0.3218], ["H", 1.0, 0.3333, 0.3218], ["Ga", 0.0082, 0.507, 0.999], ["Ga", 0.1699, 0.8331, 0.0003], ["Ga", 0.0032, 0.0029, 0.0008], ["Ga", 0.1674, 0.3297, 0.0008], ["Ga", 0.3408, 0.6678, 0.9985], ["Ga", 0.3307, 0.1677, 0.9998], ["Ga", 0.5008, 0.4966, 1.0], ["Ga", 0.6702, 0.8357, 0.0023], ["Ga", 0.5031, 0.0008, 0.001], ["Ga", 0.6683, 0.3327, 0.002], ["Ga", 0.8308, 0.6625, 0.9987], ["Ga", 0.837, 0.1687, 0.0023], ["N", 0.1752, 0.6686, 0.0128], ["N", 0.3357, 0.0018, 0.0118], ["N", 0.1674, 0.166, 0.0149], ["N", 0.3355, 0.4998, 0.0117], ["N", 0.5005, 0.8324, 0.0134], ["N", 0.4991, 0.3306, 0.0135], ["N", 0.6673, 0.6662, 0.0125], ["N", 0.8377, 0.0018, 0.0143], ["N", 0.6683, 0.1676, 0.0139], ["N", 0.8395, 0.502, 0.0125], ["N", 0.9987, 0.8299, 0.0112], ["N", 0.0032, 0.3384, 0.0121], ["Ga", 0.1682, 0.6667, 0.052], ["Ga", 0.3338, 0.0008, 0.0519], ["Ga", 0.1669, 0.1666, 0.053], ["Ga", 0.3339, 0.5003, 0.0518], ["Ga", 0.4993, 0.8326, 0.0525], ["Ga", 0.4991, 0.3325, 0.0524], ["Ga", 0.667, 0.6663, 0.0521], ["Ga", 0.8345, 0.0004, 0.053], ["Ga", 0.6667, 0.1668, 0.0529], ["Ga", 0.835, 0.5009, 0.052], ["Ga", 0.9994, 0.8327, 0.0516], ["Ga", 0.0008, 0.3347, 0.052], ["N", 0.0, 0.5, 0.0651], ["N", 0.1667, 0.8333, 0.0651], ["N", 0.0, 0.0, 0.0651], ["N", 0.1667, 0.3333, 0.0651], ["N", 0.3333, 0.6667, 0.0651], ["N", 0.3333, 0.1667, 0.0651], ["N", 0.5, 0.5, 0.0651], ["N", 0.6667, 0.8333, 0.0651], ["N", 0.5, 0.0, 0.0651], ["N", 0.6667, 0.3333, 0.0651], ["N", 0.8333, 0.6667, 0.0651], ["N", 0.8333, 0.1667, 0.0651], ["Ga", 0.0, 0.5, 0.1044], ["Ga", 0.1667, 0.8333, 0.1044], ["Ga", 0.0, 0.0, 0.1044], ["Ga", 0.1667, 0.3333, 0.1044], ["Ga", 0.3333, 0.6667, 0.1044], ["Ga", 0.3333, 0.1667, 0.1044], ["Ga", 0.5, 0.5, 0.1044], ["Ga", 0.6667, 0.8333, 0.1044], ["Ga", 0.5, 0.0, 0.1044], ["Ga", 0.6667, 0.3333, 0.1044], ["Ga", 0.8333, 0.6667, 0.1044], ["Ga", 0.8333, 0.1667, 0.1044], ["N", 0.1667, 0.6667, 0.1173], ["N", 0.3333, 1.0, 0.1173], ["N", 0.1667, 0.1667, 0.1173], ["N", 0.3333, 0.5, 0.1173], ["N", 0.5, 0.8333, 0.1173], ["N", 0.5, 0.3333, 0.1173], ["N", 0.6667, 0.6667, 0.1173], ["N", 0.8333, 1.0, 0.1173], ["N", 0.6667, 0.1667, 0.1173], ["N", 0.8333, 0.5, 0.1173], ["N", 0.0, 0.8333, 0.1173], ["N", 1.0, 0.3333, 0.1173], ["Ga", 0.1667, 0.6667, 0.1566], ["Ga", 0.3333, 1.0, 0.1566], ["Ga", 0.1667, 0.1667, 0.1566], ["Ga", 0.3333, 0.5, 0.1566], ["Ga", 0.5, 0.8333, 0.1566], ["Ga", 0.5, 0.3333, 0.1566], ["Ga", 0.6667, 0.6667, 0.1566], ["Ga", 0.8333, 1.0, 0.1566], ["Ga", 0.6667, 0.1667, 0.1566], ["Ga", 0.8333, 0.5, 0.1566], ["Ga", 0.0, 0.8333, 0.1566], ["Ga", 1.0, 0.3333, 0.1566], ["N", 0.0, 0.5, 0.1695], ["N", 0.1667, 0.8333, 0.1695], ["N", 0.0, 0.0, 0.1695], ["N", 0.1667, 0.3333, 0.1695], ["N", 0.3333, 0.6667, 0.1695], ["N", 0.3333, 0.1667, 0.1695], ["N", 0.5, 0.5, 0.1695], ["N", 0.6667, 0.8333, 0.1695], ["N", 0.5, 0.0, 0.1695], ["N", 0.6667, 0.3333, 0.1695], ["N", 0.8333, 0.6667, 0.1695], ["N", 0.8333, 0.1667, 0.1695], ["Ga", 0.0, 0.5, 0.2089], ["Ga", 0.1667, 0.8333, 0.2089], ["Ga", 0.0, 0.0, 0.2089], ["Ga", 0.1667, 0.3333, 0.2089], ["Ga", 0.3333, 0.6667, 0.2089], ["Ga", 0.3333, 0.1667, 0.2089], ["Ga", 0.5, 0.5, 0.2089], ["Ga", 0.6667, 0.8333, 0.2089], ["Ga", 0.5, 0.0, 0.2089], ["Ga", 0.6667, 0.3333, 0.2089], ["Ga", 0.8333, 0.6667, 0.2089], ["Ga", 0.8333, 0.1667, 0.2089], ["N", 0.1667, 0.6667, 0.2217], ["N", 0.3333, 1.0, 0.2217], ["N", 0.1667, 0.1667, 0.2217], ["N", 0.3333, 0.5, 0.2217], ["N", 0.5, 0.8333, 0.2217], ["N", 0.5, 0.3333, 0.2217], ["N", 0.6667, 0.6667, 0.2217], ["N", 0.8333, 1.0, 0.2217], ["N", 0.6667, 0.1667, 0.2217], ["N", 0.8333, 0.5, 0.2217], ["N", 0.0, 0.8333, 0.2217], ["N", 1.0, 0.3333, 0.2217], ["H", 0.3333, 1.0, 0.2422], ["H", 0.1667, 0.1667, 0.2422], ["H", 0.3333, 0.5, 0.2422], ["H", 0.5, 0.8333, 0.2422], ["H", 0.6667, 0.6667, 0.2422], ["H", 0.6667, 0.1667, 0.2422], ["H", 0.8333, 0.5, 0.2422], ["H", 0.0, 0.8333, 0.2422], ["H", 1.0, 0.3333, 0.2422], ["P", 0.5555, 0.1868, 0.6196], ["O", 0.4593, 0.8535, 0.7921], ["O", 0.6719, 0.9505, 0.8791], ["O", 0.7103, 0.2839, 0.7569], ["P", 0.2494, 0.6451, 0.6686], ["O", 0.3704, 0.5116, 0.8017], ["O", 0.9849, 0.7414, 0.8468], ["O", 0.8079, 0.1449, 0.9654], ["O", 0.2992, 0.9201, 0.7682], ["O", 0.7274, 0.8006, 0.9102], ["O", 0.5432, 0.999, 0.9645], ["La", 0.1697, 0.1256, 0.6259], ["O", 0.9086, 0.5744, 0.7739], ["O", 0.4971, 0.438, 0.8333], ["P", 0.5402, 0.5707, 0.8532], ["O", 0.1229, 0.9848, 0.8239], ["La", 0.6134, 0.314, 0.6775], ["O", 0.1974, 0.2962, 0.6006], ["P", 0.6644, 0.4929, 0.6127], ["O", 0.6864, 0.8784, 0.966], ["O", 0.0356, 0.5094, 0.6004], ["O", 0.1297, 0.5861, 0.6917], ["O", 0.007, 0.9441, 0.8706], ["La", 0.6664, 0.3937, 0.7952], ["O", 0.3684, 0.2836, 0.7952], ["P", 0.6562, 0.4774, 0.9533], ["O", 0.8832, 0.0274, 0.6407], ["O", 0.3737, 0.1546, 0.6925], ["O", 0.7501, 0.6219, 0.8111], ["O", 0.6674, 0.3556, 0.9653], ["P", 0.0049, 0.4298, 0.6954], ["O", 0.96, 0.9894, 0.5979], ["P", 0.0074, 0.8873, 0.8429], ["O", 0.4651, 0.175, 0.7397], ["O", 0.0277, 0.0325, 0.9643], ["P", 0.1411, 0.3635, 0.7388], ["O", 0.8699, 0.4118, 0.6884], ["O", 0.1575, 0.6059, 0.6427], ["O", 0.6443, 0.1603, 0.7109], ["P", 0.211, 0.3733, 0.6806], ["O", 0.5175, 0.0725, 0.599], ["O", 0.6569, 0.2001, 0.641], ["O", 0.6024, 0.3209, 0.8776], ["P", 0.2562, 0.8264, 0.7417], ["O", 0.4089, 0.5478, 0.8659], ["O", 0.0546, 0.552, 0.9621], ["P", 0.3534, 0.3817, 0.8152], ["O", 0.331, 0.7487, 0.7391], ["O", 0.2399, 0.4889, 0.7536], ["O", 0.3042, 0.6497, 0.6014], ["P", 0.6728, 0.5845, 0.7325], ["O", 0.8613, 0.4701, 0.8804], ["La", 0.8775, 0.697, 0.8902], ["O", 0.3885, 0.6701, 0.9611], ["O", 0.7404, 0.348, 0.8365], ["P", 0.1578, 0.1661, 0.9527], ["O", 0.8, 0.6065, 0.6003], ["P", 0.7346, 0.7481, 0.8137], ["O", 0.3, 0.9366, 0.7182], ["P", 0.3328, 0.0965, 0.72], ["O", 0.7923, 0.0866, 0.8374], ["O", 0.248, 0.2841, 0.6657], ["O", 0.7012, 0.8758, 0.6025], ["O", 0.7869, 0.6174, 0.9614], ["P", 0.3559, 0.6553, 0.9308], ["O", 0.1823, 0.816, 0.9637], ["P", 0.4616, 0.9796, 0.7815], ["O", 0.6493, 0.3404, 0.6011], ["O", 0.0722, 0.2261, 0.7523], ["O", 0.3596, 0.7869, 0.6725], ["O", 0.8423, 0.1386, 0.5998], ["P", 0.8035, 0.1095, 0.8663], ["O", 0.6994, 0.8002, 0.7889], ["P", 0.5296, 0.3032, 0.9059], ["O", 0.8658, 0.8703, 0.8277], ["O", 0.5186, 0.1883, 0.922], ["O", 0.5562, 0.0216, 0.7544], ["O", 0.7377, 0.2035, 0.8765], ["O", 0.536, 0.4932, 0.6015], ["O", 0.6458, 0.4835, 0.7097], ["O", 0.0537, 0.342, 0.6773], ["P", 0.1153, 0.6877, 0.9451], ["O", 0.6691, 0.4843, 0.6426], ["La", 0.1483, 0.0811, 0.7821], ["O", 0.2189, 0.0262, 0.5903], ["La", 0.2056, 0.313, 0.8847], ["O", 0.2293, 0.3028, 0.8337], ["O", 0.6203, 0.6857, 0.7282], ["P", 0.6492, 0.875, 0.9064], ["O", 0.6474, 0.4585, 0.9219], ["O", 0.2264, 0.3625, 0.7116], ["O", 0.2423, 0.7018, 0.927], ["O", 0.4917, 0.1054, 0.7969], ["La", 0.4787, 0.6744, 0.7664], ["P", 0.7476, 0.3445, 0.8665], ["O", 0.3004, 0.5316, 0.6716], ["O", 0.1583, 0.2978, 0.9646], ["P", 0.1669, 0.6387, 0.6105], ["P", 0.9525, 0.7031, 0.7581], ["O", 0.4867, 0.7782, 0.914], ["O", 0.9968, 0.8415, 0.7711], ["O", 0.0943, 0.7336, 0.7406], ["O", 0.8456, 0.6771, 0.7346], ["O", 0.6583, 0.5853, 0.87], ["O", 0.6154, 0.5125, 0.7596], ["O", 0.3059, 0.5173, 0.9184], ["O", 0.1636, 0.7727, 0.6059], ["O", 0.5259, 0.4806, 0.9632], ["O", 0.4078, 0.3215, 0.8989], ["O", 0.2906, 0.1662, 0.9637], ["P", 0.6812, 0.0081, 0.9565], ["P", 0.6093, 0.1688, 0.7394], ["O", 0.9371, 0.1637, 0.8819], ["O", 0.1496, 0.1693, 0.9228], ["O", 0.0198, 0.3882, 0.7247], ["O", 0.6042, 0.7057, 0.8341], ["O", 0.0166, 0.6918, 0.9254], ["P", 0.8399, 0.0072, 0.6119], ["O", 0.4359, 0.1991, 0.6314], ["O", 0.6919, 0.0066, 0.9253], ["O", 0.216, 0.0963, 0.7348]]}, "structure_after_r2scan": {"lattice_angstrom": [[9.567, 5.524, 0.0], [-9.567, 5.524, 0.0], [0.0, 0.0, 49.742]], "sites_fractional": [["Ga", 0.0036, 0.5013, 0.5626], ["Ga", 0.1726, 0.8542, 0.5697], ["Ga", 0.0021, 0.9998, 0.5621], ["Ga", 0.1689, 0.3282, 0.5658], ["Ga", 0.3304, 0.667, 0.5634], ["Ga", 0.3177, 0.1505, 0.563], ["Ga", 0.4976, 0.4969, 0.5641], ["Ga", 0.671, 0.8368, 0.565], ["Ga", 0.5039, 0.0075, 0.564], ["Ga", 0.6631, 0.3303, 0.562], ["Ga", 0.8303, 0.6621, 0.5641], ["Ga", 0.838, 0.1645, 0.5632], ["N", 0.1671, 0.673, 0.5514], ["N", 0.3392, 0.9959, 0.5497], ["N", 0.163, 0.1656, 0.5486], ["N", 0.3342, 0.5008, 0.5521], ["N", 0.502, 0.8361, 0.5534], ["N", 0.4921, 0.3256, 0.5519], ["N", 0.6652, 0.6664, 0.5519], ["N", 0.8323, 0.9978, 0.5494], ["N", 0.6724, 0.1693, 0.5512], ["N", 0.832, 0.4962, 0.5513], ["N", 0.9978, 0.8274, 0.5526], ["N", 0.0036, 0.3336, 0.5518], ["Ga", 0.1671, 0.6693, 0.5126], ["Ga", 0.333, 0.9981, 0.5116], ["Ga", 0.1661, 0.167, 0.5109], ["Ga", 0.3328, 0.4995, 0.5124], ["Ga", 0.5004, 0.834, 0.5127], ["Ga", 0.4976, 0.3316, 0.5121], ["Ga", 0.6668, 0.6674, 0.5123], ["Ga", 0.8333, 0.9996, 0.5113], ["Ga", 0.6674, 0.1665, 0.5117], ["Ga", 0.8339, 0.5, 0.5117], ["Ga", 0.0011, 0.8324, 0.5127], ["Ga", 0.0012, 0.3331, 0.5123], ["N", 0.0, 0.5, 0.499], ["N", 0.1667, 0.8333, 0.499], ["N", 0.0, 0.0, 0.499], ["N", 0.1667, 0.3333, 0.499], ["N", 0.3333, 0.6667, 0.499], ["N", 0.3333, 0.1667, 0.499], ["N", 0.5, 0.5, 0.499], ["N", 0.6667, 0.8333, 0.499], ["N", 0.5, 0.0, 0.499], ["N", 0.6667, 0.3333, 0.499], ["N", 0.8333, 0.6667, 0.499], ["N", 0.8333, 0.1667, 0.499], ["Ga", 0.0, 0.5, 0.4596], ["Ga", 0.1667, 0.8333, 0.4596], ["Ga", 0.0, 0.0, 0.4596], ["Ga", 0.1667, 0.3333, 0.4596], ["Ga", 0.3333, 0.6667, 0.4596], ["Ga", 0.3333, 0.1667, 0.4596], ["Ga", 0.5, 0.5, 0.4596], ["Ga", 0.6667, 0.8333, 0.4596], ["Ga", 0.5, 0.0, 0.4596], ["Ga", 0.6667, 0.3333, 0.4596], ["Ga", 0.8333, 0.6667, 0.4596], ["Ga", 0.8333, 0.1667, 0.4596], ["N", 0.1667, 0.6667, 0.4468], ["N", 0.3333, 1.0, 0.4468], ["N", 0.1667, 0.1667, 0.4468], ["N", 0.3333, 0.5, 0.4468], ["N", 0.5, 0.8333, 0.4468], ["N", 0.5, 0.3333, 0.4468], ["N", 0.6667, 0.6667, 0.4468], ["N", 0.8333, 1.0, 0.4468], ["N", 0.6667, 0.1667, 0.4468], ["N", 0.8333, 0.5, 0.4468], ["N", 0.0, 0.8333, 0.4468], ["N", 1.0, 0.3333, 0.4468], ["Ga", 0.1667, 0.6667, 0.4074], ["Ga", 0.3333, 1.0, 0.4074], ["Ga", 0.1667, 0.1667, 0.4074], ["Ga", 0.3333, 0.5, 0.4074], ["Ga", 0.5, 0.8333, 0.4074], ["Ga", 0.5, 0.3333, 0.4074], ["Ga", 0.6667, 0.6667, 0.4074], ["Ga", 0.8333, 1.0, 0.4074], ["Ga", 0.6667, 0.1667, 0.4074], ["Ga", 0.8333, 0.5, 0.4074], ["Ga", 0.0, 0.8333, 0.4074], ["Ga", 1.0, 0.3333, 0.4074], ["N", 0.0, 0.5, 0.3946], ["N", 0.1667, 0.8333, 0.3946], ["N", 0.0, 0.0, 0.3946], ["N", 0.1667, 0.3333, 0.3946], ["N", 0.3333, 0.6667, 0.3946], ["N", 0.3333, 0.1667, 0.3946], ["N", 0.5, 0.5, 0.3946], ["N", 0.6667, 0.8333, 0.3946], ["N", 0.5, 0.0, 0.3946], ["N", 0.6667, 0.3333, 0.3946], ["N", 0.8333, 0.6667, 0.3946], ["N", 0.8333, 0.1667, 0.3946], ["Ga", 0.0, 0.5, 0.3552], ["Ga", 0.1667, 0.8333, 0.3552], ["Ga", 0.0, 0.0, 0.3552], ["Ga", 0.1667, 0.3333, 0.3552], ["Ga", 0.3333, 0.6667, 0.3552], ["Ga", 0.3333, 0.1667, 0.3552], ["Ga", 0.5, 0.5, 0.3552], ["Ga", 0.6667, 0.8333, 0.3552], ["Ga", 0.5, 0.0, 0.3552], ["Ga", 0.6667, 0.3333, 0.3552], ["Ga", 0.8333, 0.6667, 0.3552], ["Ga", 0.8333, 0.1667, 0.3552], ["N", 0.1667, 0.6667, 0.3423], ["N", 0.3333, 1.0, 0.3423], ["N", 0.1667, 0.1667, 0.3423], ["N", 0.3333, 0.5, 0.3423], ["N", 0.5, 0.8333, 0.3423], ["N", 0.5, 0.3333, 0.3423], ["N", 0.6667, 0.6667, 0.3423], ["N", 0.8333, 1.0, 0.3423], ["N", 0.6667, 0.1667, 0.3423], ["N", 0.8333, 0.5, 0.3423], ["N", 0.0, 0.8333, 0.3423], ["N", 1.0, 0.3333, 0.3423], ["H", 0.3333, 1.0, 0.3218], ["H", 0.1667, 0.1667, 0.3218], ["H", 0.3333, 0.5, 0.3218], ["H", 0.5, 0.8333, 0.3218], ["H", 0.6667, 0.6667, 0.3218], ["H", 0.6667, 0.1667, 0.3218], ["H", 0.8333, 0.5, 0.3218], ["H", 0.0, 0.8333, 0.3218], ["H", 1.0, 0.3333, 0.3218], ["Ga", 0.0067, 0.5085, 0.9986], ["Ga", 0.1673, 0.8339, 0.0001], ["Ga", 0.0015, 0.0031, 0.0009], ["Ga", 0.166, 0.3304, 0.0004], ["Ga", 0.3396, 0.6699, 0.9987], ["Ga", 0.3289, 0.1682, 0.9994], ["Ga", 0.4993, 0.4977, 0.0], ["Ga", 0.6691, 0.8371, 0.0021], ["Ga", 0.5025, 0.002, 0.0007], ["Ga", 0.667, 0.3339, 0.0016], ["Ga", 0.8291, 0.6636, 0.9986], ["Ga", 0.8363, 0.1701, 0.0019], ["N", 0.1739, 0.6701, 0.0126], ["N", 0.3345, 0.0022, 0.0116], ["N", 0.1664, 0.1671, 0.015], ["N", 0.3341, 0.5008, 0.0116], ["N", 0.5, 0.8341, 0.0136], ["N", 0.4976, 0.3312, 0.0134], ["N", 0.666, 0.6675, 0.0125], ["N", 0.8366, 0.0033, 0.0143], ["N", 0.6678, 0.1693, 0.0138], ["N", 0.8382, 0.5031, 0.0125], ["N", 0.9968, 0.8306, 0.0117], ["N", 0.0024, 0.3399, 0.0119], ["Ga", 0.168, 0.6669, 0.0518], ["Ga", 0.3336, 0.0008, 0.0517], ["Ga", 0.1668, 0.1667, 0.0529], ["Ga", 0.3335, 0.5003, 0.0516], ["Ga", 0.4993, 0.833, 0.0524], ["Ga", 0.4989, 0.3325, 0.0523], ["Ga", 0.6669, 0.6666, 0.052], ["Ga", 0.8344, 0.0006, 0.0529], ["Ga", 0.6666, 0.167, 0.0527], ["Ga", 0.8348, 0.501, 0.0519], ["Ga", 0.999, 0.8326, 0.0516], ["Ga", 0.0007, 0.3349, 0.0518], ["N", 0.0, 0.5, 0.0651], ["N", 0.1667, 0.8333, 0.0651], ["N", 0.0, 0.0, 0.0651], ["N", 0.1667, 0.3333, 0.0651], ["N", 0.3333, 0.6667, 0.0651], ["N", 0.3333, 0.1667, 0.0651], ["N", 0.5, 0.5, 0.0651], ["N", 0.6667, 0.8333, 0.0651], ["N", 0.5, 0.0, 0.0651], ["N", 0.6667, 0.3333, 0.0651], ["N", 0.8333, 0.6667, 0.0651], ["N", 0.8333, 0.1667, 0.0651], ["Ga", 0.0, 0.5, 0.1044], ["Ga", 0.1667, 0.8333, 0.1044], ["Ga", 0.0, 0.0, 0.1044], ["Ga", 0.1667, 0.3333, 0.1044], ["Ga", 0.3333, 0.6667, 0.1044], ["Ga", 0.3333, 0.1667, 0.1044], ["Ga", 0.5, 0.5, 0.1044], ["Ga", 0.6667, 0.8333, 0.1044], ["Ga", 0.5, 0.0, 0.1044], ["Ga", 0.6667, 0.3333, 0.1044], ["Ga", 0.8333, 0.6667, 0.1044], ["Ga", 0.8333, 0.1667, 0.1044], ["N", 0.1667, 0.6667, 0.1173], ["N", 0.3333, 1.0, 0.1173], ["N", 0.1667, 0.1667, 0.1173], ["N", 0.3333, 0.5, 0.1173], ["N", 0.5, 0.8333, 0.1173], ["N", 0.5, 0.3333, 0.1173], ["N", 0.6667, 0.6667, 0.1173], ["N", 0.8333, 1.0, 0.1173], ["N", 0.6667, 0.1667, 0.1173], ["N", 0.8333, 0.5, 0.1173], ["N", 0.0, 0.8333, 0.1173], ["N", 1.0, 0.3333, 0.1173], ["Ga", 0.1667, 0.6667, 0.1566], ["Ga", 0.3333, 1.0, 0.1566], ["Ga", 0.1667, 0.1667, 0.1566], ["Ga", 0.3333, 0.5, 0.1566], ["Ga", 0.5, 0.8333, 0.1566], ["Ga", 0.5, 0.3333, 0.1566], ["Ga", 0.6667, 0.6667, 0.1566], ["Ga", 0.8333, 1.0, 0.1566], ["Ga", 0.6667, 0.1667, 0.1566], ["Ga", 0.8333, 0.5, 0.1566], ["Ga", 0.0, 0.8333, 0.1566], ["Ga", 1.0, 0.3333, 0.1566], ["N", 0.0, 0.5, 0.1695], ["N", 0.1667, 0.8333, 0.1695], ["N", 0.0, 0.0, 0.1695], ["N", 0.1667, 0.3333, 0.1695], ["N", 0.3333, 0.6667, 0.1695], ["N", 0.3333, 0.1667, 0.1695], ["N", 0.5, 0.5, 0.1695], ["N", 0.6667, 0.8333, 0.1695], ["N", 0.5, 0.0, 0.1695], ["N", 0.6667, 0.3333, 0.1695], ["N", 0.8333, 0.6667, 0.1695], ["N", 0.8333, 0.1667, 0.1695], ["Ga", 0.0, 0.5, 0.2089], ["Ga", 0.1667, 0.8333, 0.2089], ["Ga", 0.0, 0.0, 0.2089], ["Ga", 0.1667, 0.3333, 0.2089], ["Ga", 0.3333, 0.6667, 0.2089], ["Ga", 0.3333, 0.1667, 0.2089], ["Ga", 0.5, 0.5, 0.2089], ["Ga", 0.6667, 0.8333, 0.2089], ["Ga", 0.5, 0.0, 0.2089], ["Ga", 0.6667, 0.3333, 0.2089], ["Ga", 0.8333, 0.6667, 0.2089], ["Ga", 0.8333, 0.1667, 0.2089], ["N", 0.1667, 0.6667, 0.2217], ["N", 0.3333, 1.0, 0.2217], ["N", 0.1667, 0.1667, 0.2217], ["N", 0.3333, 0.5, 0.2217], ["N", 0.5, 0.8333, 0.2217], ["N", 0.5, 0.3333, 0.2217], ["N", 0.6667, 0.6667, 0.2217], ["N", 0.8333, 1.0, 0.2217], ["N", 0.6667, 0.1667, 0.2217], ["N", 0.8333, 0.5, 0.2217], ["N", 0.0, 0.8333, 0.2217], ["N", 1.0, 0.3333, 0.2217], ["H", 0.3333, 1.0, 0.2422], ["H", 0.1667, 0.1667, 0.2422], ["H", 0.3333, 0.5, 0.2422], ["H", 0.5, 0.8333, 0.2422], ["H", 0.6667, 0.6667, 0.2422], ["H", 0.6667, 0.1667, 0.2422], ["H", 0.8333, 0.5, 0.2422], ["H", 0.0, 0.8333, 0.2422], ["H", 1.0, 0.3333, 0.2422], ["P", 0.5455, 0.1887, 0.6208], ["O", 0.4123, 0.856, 0.794], ["O", 0.6659, 0.9501, 0.8789], ["O", 0.666, 0.2789, 0.7571], ["P", 0.2126, 0.6526, 0.6715], ["O", 0.3179, 0.5128, 0.8036], ["O", 0.9492, 0.7366, 0.8449], ["O", 0.808, 0.1472, 0.9651], ["O", 0.2493, 0.9201, 0.7706], ["O", 0.7029, 0.7884, 0.9105], ["O", 0.5437, 0.0032, 0.9643], ["La", 0.1603, 0.1257, 0.6268], ["O", 0.8644, 0.5712, 0.7741], ["O", 0.454, 0.4367, 0.8322], ["P", 0.5106, 0.5678, 0.8532], ["O", 0.0857, 0.9891, 0.8262], ["La", 0.5657, 0.3102, 0.6791], ["O", 0.1916, 0.2903, 0.5998], ["P", 0.6568, 0.4946, 0.6134], ["O", 0.685, 0.8803, 0.9659], ["O", 0.0311, 0.5089, 0.6002], ["O", 0.0712, 0.6, 0.6887], ["O", 0.9472, 0.9225, 0.8708], ["La", 0.6317, 0.3902, 0.796], ["O", 0.2918, 0.274, 0.7969], ["P", 0.652, 0.4792, 0.9533], ["O", 0.8748, 0.0217, 0.6407], ["O", 0.3158, 0.1641, 0.6959], ["O", 0.7078, 0.6186, 0.8101], ["O", 0.6652, 0.3579, 0.9651], ["P", 0.9587, 0.4425, 0.6959], ["O", 0.9549, 0.9877, 0.598], ["P", 0.9645, 0.8802, 0.8427], ["O", 0.4187, 0.1809, 0.7418], ["O", 0.0209, 0.0296, 0.9645], ["P", 0.0941, 0.358, 0.7379], ["O", 0.8176, 0.4148, 0.6915], ["O", 0.1524, 0.604, 0.6424], ["O", 0.5851, 0.1536, 0.7115], ["P", 0.1549, 0.3722, 0.681], ["O", 0.5118, 0.0769, 0.5998], ["O", 0.6403, 0.203, 0.6435], ["O", 0.5827, 0.3145, 0.8783], ["P", 0.205, 0.8305, 0.7437], ["O", 0.3878, 0.5529, 0.8682], ["O", 0.0465, 0.5535, 0.9617], ["P", 0.3011, 0.3828, 0.817], ["O", 0.2718, 0.745, 0.7406], ["O", 0.2196, 0.4788, 0.7488], ["O", 0.2986, 0.6491, 0.6012], ["P", 0.6202, 0.5759, 0.7342], ["O", 0.843, 0.4612, 0.8796], ["La", 0.8508, 0.6863, 0.8896], ["O", 0.3849, 0.6862, 0.9616], ["O", 0.7129, 0.3403, 0.8363], ["P", 0.1509, 0.1623, 0.9527], ["O", 0.7935, 0.6056, 0.6007], ["P", 0.6938, 0.7451, 0.8131], ["O", 0.2511, 0.9448, 0.7208], ["P", 0.2811, 0.104, 0.7236], ["O", 0.8044, 0.0974, 0.8384], ["O", 0.197, 0.3038, 0.6613], ["O", 0.6961, 0.871, 0.6022], ["O", 0.782, 0.6194, 0.9615], ["P", 0.348, 0.6672, 0.9316], ["O", 0.1582, 0.8165, 0.9633], ["P", 0.4115, 0.9802, 0.7832], ["O", 0.64, 0.3407, 0.602], ["O", 0.0084, 0.2315, 0.754], ["O", 0.319, 0.7957, 0.6756], ["O", 0.834, 0.1335, 0.5998], ["P", 0.7973, 0.1129, 0.8673], ["O", 0.6532, 0.7971, 0.7889], ["P", 0.5125, 0.3044, 0.9065], ["O", 0.8309, 0.8686, 0.8252], ["O", 0.498, 0.19, 0.9233], ["O", 0.5008, 0.0179, 0.7552], ["O", 0.7154, 0.1942, 0.8754], ["O", 0.5305, 0.4959, 0.6012], ["O", 0.5949, 0.4789, 0.7106], ["O", 0.0038, 0.3555, 0.6766], ["P", 0.1007, 0.6887, 0.9447], ["O", 0.6563, 0.4859, 0.6431], ["La", 0.0681, 0.0781, 0.7855], ["O", 0.2106, 0.0262, 0.5901], ["La", 0.1894, 0.3271, 0.8874], ["O", 0.1895, 0.3172, 0.8385], ["O", 0.5651, 0.6754, 0.7303], ["P", 0.6378, 0.8745, 0.9062], ["O", 0.6413, 0.4617, 0.922], ["O", 0.1456, 0.3164, 0.71], ["O", 0.2342, 0.7124, 0.9275], ["O", 0.4492, 0.1094, 0.7981], ["La", 0.4275, 0.6749, 0.7678], ["P", 0.7257, 0.3367, 0.8662], ["O", 0.2539, 0.5376, 0.681], ["O", 0.1522, 0.2952, 0.9644], ["P", 0.1619, 0.6378, 0.6107], ["P", 0.9009, 0.7017, 0.7594], ["O", 0.4742, 0.7887, 0.9141], ["O", 0.9389, 0.8365, 0.7734], ["O", 0.0432, 0.7438, 0.7416], ["O", 0.7926, 0.6731, 0.7361], ["O", 0.6321, 0.5753, 0.8678], ["O", 0.5665, 0.4998, 0.7609], ["O", 0.2963, 0.5262, 0.9206], ["O", 0.1583, 0.7716, 0.6058], ["O", 0.5208, 0.4806, 0.9634], ["O", 0.398, 0.3334, 0.8999], ["O", 0.2843, 0.1634, 0.9636], ["P", 0.6808, 0.0103, 0.9563], ["P", 0.5572, 0.1655, 0.7404], ["O", 0.9238, 0.1717, 0.8851], ["O", 0.141, 0.1625, 0.9229], ["O", 0.9917, 0.4119, 0.7247], ["O", 0.5706, 0.7052, 0.8348], ["O", 0.0014, 0.6848, 0.9243], ["P", 0.8331, 0.0028, 0.6119], ["O", 0.4215, 0.199, 0.6314], ["O", 0.6905, 0.0081, 0.9252], ["O", 0.1667, 0.1011, 0.7399]]}, "definitions": "The barrier for holes is the channel's valence edge less the insulator's, and that for electrons is the insulator's conduction edge less the channel's. By our own rule, the glass's valence edge passes over one filled level for every 20 anions, which in oxides usually puts it 0.2 to 0.7 eV under the highest, and with nitrogen can put it further. Its conduction edge passes over up to as many empty levels that are spread over fewer than ten atoms.", "run_times": ["r²SCAN and HSE06 on the channel's crystal (4 atoms): 11 s on 16 vCPUs (Intel Xeon).", "melt, quench and vibrations of the glass with PET-MAD, 6 runs (99 atoms): 812 to 2,364 s each on 4 vCPUs (AMD EPYC, Intel Xeon).", "r²SCAN relaxation of the glass in the DFT code, 6 runs (99 atoms): 220 to 445 s each on 16 vCPUs (AMD EPYC).", "levels of the glass in the DFT code, once with HSE06 and twice with dielectric-dependent PBE0, 6 runs (99 atoms): 234 to 857 s each on 16 vCPUs (AMD EPYC, Intel Xeon).", "melt and quench of the insulator on the channel with PET-MAD, 10 runs (289 atoms): 645 to 1,765 s each on 16 vCPUs (AMD EPYC, Intel Xeon).", "r²SCAN relaxation of the stack in the DFT code, 10 runs (379 atoms): 532 to 1,893 s each on 16 vCPUs (AMD EPYC, Intel Xeon)."]}